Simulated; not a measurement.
{"formula": "K3AmSb2O6", "space_group": "P-3m1", "property": "band gap", "method": {"name": "HSE06, without phonons or spin–orbit coupling", "program": "our DFT code", "known_error": "We have no test on such magnets, and in our tests on four magnetic dioxides of actinides HSE06 missed the measured gap by 0.3 eV on average."}, "notes": ["The least direct gap is taken within one spin.", "With americium this gap may depend on the code: in our one test, of its diiodide, VASP's was 0.4 eV narrower than our DFT code's.", "HSE06 with spin–orbit coupling isn't set up here for magnets.", "Spin–orbit coupling, which is left out, splits a partly filled f shell, and may change this gap markedly.", "The remaining notes are on the crystal's structure and ground state.", "Nearly all the compounds of Am from which the hull is built are copies of like elements' compounds, so a missing competing phase is likelier than usual.", "A partly filled 5f shell has several states in r²SCAN, and a calculation can end in one that is up to 0.1 eV per atom above the lowest, with another gap and another ranking of the magnetic orders. In our tests against measurement, r²SCAN bound trivalent americium too weakly, by about 0.8 eV for each Am atom, and tetravalent by 0.4. So it can make americium divalent where it really isn't.", "The ground state's moments on americium are the spins alone, without the orbital moments that spin–orbit coupling brings. In trivalent americium, the usual kind, the orbital moment cancels the spin, so americium may really have no moment.", "r²SCAN puts the filled 5f levels of americium too high and the empty ones too low, so the real gap may be much wider than r²SCAN's, as it was by 1.5 to 2 eV in our tests of three dioxides.", "The ground state's two gaps alone don't show whether spin–orbit coupling has inverted the bands.", "r²SCAN can choose the wrong magnetic order, or give one to a crystal that really has none."], "caution": "Some of these results are doubtful; see the notes after them.", "structure": {"cell": {"a": 6.162, "c": 7.125}, "sites": [["K", "1a", 0, 0, 0], ["K", "2d", "1/3", "2/3", 0.3573], ["Am", "1b", 0, 0, 0.5], ["Sb", "2d", "1/3", "2/3", 0.8288], ["O", "6i", 0.1754, 0.8246, 0.6953]], "relaxed_in": "r²SCAN", "starting_structure": "a guess, made by putting other elements into another crystal's structure, with its cell estimated from like compounds, by learned potentials and a fit to DFT's volumes"}, "values": {"band_gap_eV": 2.78, "gap_type": "indirect", "valence_top_at": "A", "conduction_bottom_at": "H", "least_direct_gap_eV": 3.02, "least_direct_gap_at": "H", "band_gap_with_spin_orbit_eV": null}, "ground_state": {"method": "r²SCAN", "program": "our DFT code", "energy_above_hull_meV_per_atom": 0, "band_gap_eV": 0.49, "band_gap_with_spin_orbit_eV": 0.2, "magnetic_order": "ferromagnetic", "kind_of_order_is_decided_in_this_method": false}, "notes_on_the_results": {"notes": ["Both edges belong to the majority spin.", "HSE06's state is the lower of two that were found with the d or f orbitals filled differently, by 65 meV per atom.", "The remaining notes are on the crystal's structure and ground state.", "The magnetic order is undecided, since the lowest states are too close to rank with confidence.", "The gap depends on the order: in r²SCAN and on the same k-points, another state, with opposed spins and no net moment, has a gap that is 0.09 eV wider."]}, "run_times": {"this_property": ["Our DFT code, HSE06 single point with band energies, 2 runs (12 atoms, 36 k-points, bands at 4 k-points, spin-polarised): 51 s to 5.1 min each on 16 vCPUs.", "Our DFT code, PBEsol+U single point, 2 runs (12 atoms, 18 k-points, spin-polarised): 10 to 13 s each on 4 vCPUs (Intel Xeon).", "Our DFT code, PBEsol+U search for the lowest filling of the orbitals (12 atoms, 18 k-points, spin-polarised, light settings): 32 s on 4 vCPUs (Intel Xeon).", "Together these used 98 vCPU-minutes."]}}